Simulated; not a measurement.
{"formula": "LaY(PO4)2", "space_group": "P-3m1", "property": "orbital make-up of the electronic states", "method": {"name": "r²SCAN, with Löwdin's projections of the states", "program": "our DFT code", "known_error": "In our tests on 61 crystals, our DFT code and VASP agreed within 0.05 eV on a centre and 1 point on a share nine times in ten, but another choice of orbitals often changes a share by 10 to 60% of itself, and typically moves a centre by 0.1 eV, or by 0.3 for an early metal's d and 0.7 for a metal's p."}, "notes": ["Our DFT code projects the states on free atoms' orbitals, made orthogonal by Löwdin's method, and our own script averages over energy, so counts and shares are approximate.", "A shell's centre is the mean energy of the middle 80% of its filled states, over all its element's atoms, and its marks are the means around their 10% and 90% points. Its count includes its share of the bonds, so a formally empty shell has one too.", "What a shell has below the lowest energy that is counted, as in the 2s bands of N, O and F, is left out, so its count can be short.", "Energies are from the valence-band top, and states are counted down to −12 eV. A shell may have gaps between its marks, so its centre is a mean and needn't be a level. Weight in a distant band can pull a mark far out, and the centre too.", "The shares of the highest filled and the lowest empty state are means over any states that are degenerate with them. Those within 0.3 eV can differ, since a flatter band nearby can outweigh that state.", "The rest of the states lies in shells that aren't named, such as most elements' outer s, or in no orbital, as between the atoms. Most metals' empty p shells aren't projected on, so their neighbours' counts and shares take in part of that weight.", "The d shells of La and Y are wide enough to take in part of the neighbours' states, so their weight in the filled states can be too high.", "The f shell of La is empty in the free atom, so its count is mixed in from other states, and its weight in the filled states depends much on the projection.", "r²SCAN puts the empty f levels of La too low, so their share of the lowest empty states can be too high.", "The remaining notes are on the crystal's structure and ground state.", "The gap in r²SCAN is typically 20 to 30% too narrow, by our tests."], "values": {"filled_shells": {"La 5d": {"electrons_per_atom": 1.0, "centre_eV": -2.8, "lower_mark_eV": -5.5, "upper_mark_eV": -0.7}, "La 4f": {"electrons_per_atom": 0.2, "centre_eV": -1.67, "lower_mark_eV": -4.8, "upper_mark_eV": -0.4}, "Y 4d": {"electrons_per_atom": 1.1, "centre_eV": -3.81, "lower_mark_eV": -7.0, "upper_mark_eV": -1.1}, "P 3p": {"electrons_per_atom": 1.0, "centre_eV": -4.84, "lower_mark_eV": -5.7, "upper_mark_eV": -2.9}, "O 2p": {"electrons_per_atom": 5.0, "centre_eV": -2.5, "lower_mark_eV": -5.7, "upper_mark_eV": -0.4}}, "shares_within_0.3_eV_of_the_valence_band_top_percent": {"O 2p": 97, "La 5d": 1, "Y 4d": 1, "La 4f": 1, "the rest": 1}, "shares_within_0.3_eV_of_the_conduction_band_bottom_percent": {"La 4f": 98, "Y 4d": 1, "O 2p": 1}, "shares_of_the_highest_filled_state_percent": {"O 2p": 99, "the rest": 1}, "shares_of_the_lowest_empty_state_percent": {"La 4f": 83, "Y 4d": 12, "the rest": 4}}, "structure": {"cell": {"a": 5.247, "c": 7.218}, "sites": [["La", "1a", 0, 0, 0], ["Y", "1b", 0, 0, 0.5], ["P", "2d", "1/3", "2/3", 0.2096], ["O", "2d", "1/3", "2/3", 0.9989], ["O", "6i", 0.1741, 0.8259, 0.2825]], "relaxed_in": "r²SCAN", "starting_structure": "a calculated one from the Alexandria database"}, "ground_state": {"method": "r²SCAN", "program": "our DFT code", "energy_above_hull_meV_per_atom": 111, "magnetic_order": "none"}, "run_times": {"this_property": ["Our DFT code, r²SCAN single point with density of states (12 atoms, 144 k-points, 1,152-point k-mesh for the density of states): 12 s on 16 vCPUs (AMD EPYC)."]}}